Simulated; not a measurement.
{"formula": "Y5Ru2", "space_group": "C2/c", "property": "vacancy", "of": {"defect": "Y vacancy", "site": ["Y", "8f", 0.2156, 0.0759, 0.3154], "charge": 0}, "method": {"name": "r²SCAN supercell, relaxed in a fixed cell", "program": "dft", "known_error": "In 25 pure metals the vacancy's energy was 0.3 eV from the measured one on average and up to 1.1 eV off; no alloy or metallic compound was checked, and of magnetic compounds only two oxides, whose O vacancies were 0.3 and 0.9 eV too high."}, "notes": ["It is in a supercell of 56 atoms that repeats every 9.7 Å.", "In the compound the chemical potential of Y is at most its element's, and wherever it is lower, the vacancy costs less by as much.", "An element's sites are numbered in the order in which the structure lists them."], "structure": {"cell": {"a": 15.847, "b": 6.387, "c": 7.271, "beta": 97.19}, "sites": [["Y", "4e", 0, 0.0766, 0.25], ["Y", "8f", 0.0935, 0.3905, 0.9114], ["Y", "8f", 0.2156, 0.0759, 0.3154], ["Ru", "8f", 0.1113, 0.2164, 0.5767]], "relaxed_in": "r²SCAN", "starting_structure": "a calculated one from the Materials Project"}, "values": {"formation_energy_with_its_atom_put_in_its_element_eV": 2.53, "the_same_with_no_atom_moved_eV": 2.97, "element_as": "hcp Y (space group P6_3/mmc, ferromagnetic in r²SCAN, unlike the real metal; the moments lower that metal by about 40 meV per Y atom)", "change_of_net_moment_muB": 0.0}, "ground_state": {"method": "r²SCAN", "program": "dft", "energy_above_hull_meV_per_atom": 0, "magnetic_order": "none"}, "notes_on_the_results": {"notes": ["Of the sites that DFT relaxed, the cheapest is Y3.", "Relaxing moves the nearest atoms: 3 Ru by 0.05 to 0.34 Å outwards.", "A learned potential (PET-OMat) gave DFT its first guesses, and found no other low minimum by pushing the atoms around this vacancy. From the undistorted crystal, DFT reached the same energy. Also relaxed: Y2, 0.16 eV higher (its largest move is Y's 0.25 Å); Y1, 0.18 eV higher (its largest move is Y's 0.21 Å). That comparison is only on the relaxation's coarser k-points."]}, "run_times": {"this_property": ["The learned potential PET-OMat, relaxations of a supercell with a vacancy (55 atoms, 3 defect positions): 40 s on 16 vCPUs (AMD EPYC).", "r²SCAN relaxation in a fixed cell, 5 runs (16 k-points): from 73 s (55 atoms, 6 steps) to 1.8 min (55 atoms, 5 steps) on 16 vCPUs (AMD EPYC), summing to 8.1 min.", "r²SCAN single point, 13 runs: from 29 s (55 atoms, 16 k-points) to 8.1 min (55 atoms, 16 k-points, spin-polarised) on 16 vCPUs (AMD EPYC), summing to 48 min.", "r²SCAN single point (14 atoms, 64 k-points): 41 s on 4 vCPUs (AMD EPYC).", "Together these used 15 vCPU-hours.", "Its runs, timed or not, include those on the perfect crystal, but not any shared ones behind its element's energy."]}}